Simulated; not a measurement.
{"formula": "Cu2As2O7", "space_group": "C2/m", "property": "effective masses", "method": {"name": "r²SCAN without spin–orbit coupling or phonons, as the bare bands' conductivity masses, averaged over each edge's carriers at 300 K", "program": "The DFT code and BoltzTraP2 26.3.1", "known_error": "We have no test on magnets or on bands as narrow as its electrons' and holes', whose masses depend strongly on the functional, and whose real carriers often hop as small polarons."}, "notes": ["A carrier's mass is the harmonic mean over directions.", "The distance to the next band is the least at one k-point, among the states within 0.1 eV of the edge.", "The moments are held in their order, which a real crystal may have lost at 300 K. Another order, even of nearly the same energy, can halve or double a heavy mass.", "Values are capped at 50 mₑ. A heavier mass is only rough, and the interpolation's noise can make it far too light.", "The remaining notes are on the crystal's structure and ground state.", "A real form can lie above another if it is made at high pressure or temperature. DFT can also misrank two forms, as r²SCAN puts rutile above anatase, and hcp Co above bcc.", "r²SCAN can choose the wrong magnetic order, or give one to a crystal that really has none."], "caution": "Some of these results are doubtful; see the notes after them.", "values": {"electron_mass_mₑ": 4.8, "electron_masses_by_direction_mₑ": {"along b": 2.5, "at 21° from the normal to the bc plane": 6.2, "at 21° from c": 20}, "electron_density_of_states_mass_mₑ": 6.8, "effective_density_of_conduction_states_at_300_K_per_cm3": 4.4e+20, "distance_to_the_next_conduction_band_of_its_spin_eV": 0.0, "hole_mass_mₑ": 4.8, "hole_masses_by_direction_mₑ": {"at 5° from a": 1.9, "at 5° from the normal to the ab plane": 10, "along b": "over 50"}, "hole_density_of_states_mass_mₑ": 7.6, "effective_density_of_valence_states_at_300_K_per_cm3": 5.2e+20, "distance_to_the_next_valence_band_of_its_spin_eV": 0.16}, "structure": {"cell": {"a": 7.231, "b": 8.247, "c": 4.89, "beta": 111.35}, "sites": [["Cu", "4g", 0, 0.3136, 0], ["As", "4i", 0.2061, 0, 0.4049], ["O", "2c", 0, 0, 0.5], ["O", "4i", 0.3982, 0, 0.7334], ["O", "8j", 0.2072, 0.1676, 0.2158]], "relaxed_in": "r²SCAN", "starting_structure": "a calculated one from the Materials Project"}, "ground_state": {"method": "r²SCAN", "program": "dft", "energy_above_hull_meV_per_atom": 12, "magnetic_order": "antiferromagnetic"}, "notes_on_the_results": {"notes": ["Holes: 1.94 mₑ at 5° from a, 10.0 at 5° from the normal to the ab plane and 130 along b, with a harmonic mean of 4.81. Their density-of-states mass, with all bands and valleys, is 7.59 mₑ. At the edge's own wavevector, the next band of its spin lies 0.31 eV lower. Among the states within 0.1 eV of the edge, that vertical distance falls to about 0.16 eV.", "The gap of these bands, 1.47 eV, is well under HSE06's, 4.16, but HSE06 can overstate the gaps of such compounds, so either may be the nearer.", "The magnetic cell is twice as large as the crystal's primitive cell. That folds the bands, so the next band can be the same one, brought from another wavevector.", "The remaining notes are on the crystal's structure and ground state.", "Another structure of this formula, a measured one (COD 4505377) in space group C2/c, lies 10 meV per atom below the crystal.", "Without a U, the gap in r²SCAN of a compound with moments on an open d shell can be several times too narrow."]}, "run_times": {"this_property": ["r²SCAN single point with band energies, 6 runs (22 atoms, 144 k-points, spin-polarised): from 13 s (bands at 1 k-point) to 70 s (bands at 320 k-points) on 16 vCPUs (AMD EPYC), summing to 4.3 min.", "BoltzTraP2, band interpolation and Boltzmann transport (22 atoms, 12 bands, 584 irreducible k-points): 6 s on 4 vCPUs (Intel Xeon).", "Together these used 70 vCPU-minutes."]}}